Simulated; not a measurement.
{"material": "amorphous In₅₅Hf₂₉Sn₁₆ oxide", "family": "amorphous oxide semiconductors", "design": {"base": "In", "second": "Sn", "second_percent": 16, "third": "Hf", "third_percent": 29, "fourth": null, "fourth_percent": 0}, "nominal_atomic_percent": {"Hf": 10.64, "In": 20.18, "O": 63.3, "Sn": 5.87}, "method": "One cell of this glass, which learned potentials quenched from the melt and DFT then relaxed. One cell's values scatter about the glass's. Springs kept the hot anions from pairing. So fast a quench leaves more disorder than a real glass has, and the composition may really crystallise or unmix. VASP then calculated the cells in r²SCAN+rVV10 at one k-point, without spin. A cell counts as relaxed if no force is over 0.15 eV/Å. A learned potential proposes how the ions follow a strain or a field, and directions in which it slides are pinned. That can leave one cell's modulus a fifth too high. The moduli are Voigt's averages, an upper bound. Neighbours are counted within 1.32 times the cation's usual distance to its three nearest anions, and their means are over the cations. The mean bond length averages each kind of bond's median. The formation energy is from the elements' crystals and molecules, whose runs had their own cutoff and k-meshes, with no correction. The electrons' responses are plain r²SCAN's. ε∞ is from our DFT code, by perturbation theory on a 3×3×3 mesh, with the cells as VASP had relaxed them. The ions' part of κ is VASP's, with Born charges from a finite field at one k-point. The spectrum is VASP's, of independent electrons on a 3×3×3 mesh, with the empty bands raised by HSE06's shift. Tauc's line is fitted where α is 30,000 to 200,000 per cm, and no gap is given where it ends well below the cells' lowest transitions. The index is at 633 nm, from our DFT code's ε∞, with that spectrum's dispersion.", "check_against_measurements": {"summary": "Against measurements on dense films and bulk glasses of oxides and oxynitrides, this method's mean error, and its root-mean-square error in a change, were: density 1% low and 5% (45 cases); Young's modulus 18% low and 21% (29 cases); index 1% high and 3% (34 cases); dielectric constant κ 3% low and 37% (76 cases); Tauc gap 13% low and 23% (31 cases, and 1 with no value). Over amorphous materials of all sorts, they were 1% high and 2% for 50 bond lengths, and 1% high and 13% for 53 coordination numbers. No formation energy or thermal conductivity was compared. Those cases had ε∞ from VASP's finite field at one k-point, so the index and κ with our DFT code's ε∞ haven't been compared with measurements.", "properties": {"density": {"bar": "met", "least_change_taken_as_resolved": "12%"}, "Young's modulus": {"bar": "missed, with an error in a change of 21% (23% among films), against a bar of 11% and 64% for predicting no change", "least_change_taken_as_resolved": "26%"}, "refractive index": {"bar": "missed, with an error in a change of 4.1% among films, against a bar of 3.5% and 19% for predicting no change", "least_change_taken_as_resolved": "7%"}, "dielectric constant κ": {"bar": "missed, with an error in a change of 37% (45% among films), against a bar of 15% and 90% for predicting no change", "least_change_taken_as_resolved": "57%"}, "mean bond length": {"bar": "missed, with an error in a change of 2.7% among films, against a bar of 2% and 22% for predicting no change", "least_change_taken_as_resolved": "4%"}, "mean coordination number": {"bar": "missed, with an error in a change of 13% (15% among films), against a bar of 10% and 69% for predicting no change", "least_change_taken_as_resolved": "17%"}}}, "atoms_in_the_cell": {"Hf": 11, "In": 20, "O": 64, "Sn": 6}, "density_g_per_cm3": 7.768, "youngs_modulus_gpa": 136.119, "mean_coordination": 6.054, "mean_bond_length_angstrom": 2.133, "formation_energy_ev_per_atom": -2.404, "static_dielectric_constant": 16.719, "refractive_index": 2.135, "bulk_modulus_gpa": 109.612, "shear_modulus_gpa": 52.636, "electronic_dielectric_constant": 4.385, "hse06_gap_between_levels_at_gamma_ev": 3.14, "failures": [], "structure_from_the_learned_potential": {"cubic_cell_side_angstrom": 10.892, "positions_angstrom": {"Hf": [[8.981, 9.253, 3.934], [9.624, 9.763, 0.332], [10.5, 3.84, 0.223], [6.156, 5.436, 5.678], [8.639, 6.858, 0.111], [3.123, 6.973, 3.773], [0.072, 6.39, 2.529], [6.228, 8.704, 9.309], [5.832, 5.441, 8.849], [1.29, 0.909, 5.231], [4.229, 0.02, 4.128]], "In": [[7.333, 1.687, 5.714], [9.319, 8.555, 7.776], [4.307, 0.463, 7.593], [6.662, 9.268, 6.034], [0.861, 8.542, 5.949], [2.915, 2.656, 2.621], [1.591, 1.005, 0.147], [0.668, 4.084, 5.031], [6.829, 1.13, 2.503], [1.711, 9.658, 2.59], [10.389, 0.747, 8.379], [2.788, 5.624, 0.346], [4.661, 0.146, 0.13], [9.303, 6.202, 5.417], [8.923, 4.125, 8.089], [5.643, 5.477, 2.568], [0.728, 6.484, 8.877], [8.396, 4.082, 2.82], [3.815, 3.715, 5.95], [10.172, 1.357, 2.644]], "O": [[6.535, 3.815, 1.797], [9.815, 8.182, 9.806], [0.496, 10.302, 9.916], [1.052, 2.524, 1.49], [5.547, 7.46, 5.834], [4.443, 5.359, 4.434], [2.156, 8.239, 8.022], [2.582, 7.384, 5.681], [7.997, 2.219, 3.809], [2.703, 10.14, 0.759], [8.949, 0.337, 9.918], [10.04, 4.984, 3.777], [6.399, 1.514, 0.493], [2.42, 2.79, 4.706], [7.643, 8.965, 0.191], [3.115, 0.035, 9.297], [4.591, 7.224, 2.334], [5.923, 3.383, 5.8], [1.864, 7.365, 10.481], [10.68, 10.009, 7.083], [7.536, 9.456, 7.986], [3.432, 9.087, 3.841], [1.777, 4.727, 9.496], [6.959, 6.671, 1.292], [0.435, 10.08, 4.414], [1.717, 7.618, 2.396], [8.41, 8.019, 5.837], [5.888, 0.381, 9.127], [10.418, 7.654, 4.249], [9.323, 2.762, 1.456], [7.377, 5.472, 4.119], [4.805, 7.224, 8.935], [10.665, 7.063, 7.097], [7.224, 6.849, 9.46], [10.803, 2.124, 4.403], [6.225, 3.406, 9.455], [0.907, 5.21, 1.093], [7.267, 8.5, 3.437], [9.349, 5.355, 1.292], [9.871, 4.424, 6.338], [1.895, 4.502, 6.729], [1.624, 5.574, 3.791], [3.664, 1.982, 0.459], [9.813, 7.996, 1.548], [0.19, 10.718, 1.522], [2.39, 0.654, 3.351], [5.498, 10.345, 2.373], [4.579, 5.424, 7.208], [0.794, 1.795, 7.056], [4.834, 1.767, 3.256], [8.679, 10.673, 2.313], [3.041, 0.143, 5.898], [9.901, 5.448, 9.636], [5.062, 9.009, 0.039], [5.661, 0.282, 5.677], [3.649, 2.499, 7.743], [8.226, 10.597, 5.181], [3.826, 4.358, 1.795], [4.926, 9.31, 7.606], [4.629, 5.076, 10.439], [0.605, 2.312, 9.648], [7.323, 5.274, 7.344], [8.305, 1.915, 7.591], [8.889, 3.112, 9.859]], "Sn": [[1.826, 3.165, 8.218], [2.224, 9.205, 9.824], [7.439, 1.667, 9.526], [5.203, 3.313, 0.379], [6.158, 8.493, 1.754], [3.941, 7.569, 7.142]]}}, "structure_relaxed_by_dft": {"cubic_cell_side_angstrom": 10.863, "positions_angstrom": {"Hf": [[8.963, 9.208, 3.903], [9.587, 9.747, 0.331], [10.475, 3.81, 0.234], [6.142, 5.414, 5.663], [8.619, 6.833, 0.109], [3.126, 6.936, 3.76], [0.07, 6.362, 2.514], [6.211, 8.701, 9.272], [5.829, 5.423, 8.832], [1.25, 0.871, 5.257], [4.203, 0.022, 4.104]], "In": [[7.33, 1.66, 5.706], [9.31, 8.571, 7.742], [4.299, 0.456, 7.571], [6.645, 9.225, 5.965], [0.865, 8.508, 5.909], [2.879, 2.669, 2.632], [1.586, 1.01, 0.149], [0.676, 4.058, 5.025], [6.817, 1.127, 2.498], [1.694, 9.617, 2.573], [10.349, 0.777, 8.358], [2.806, 5.661, 0.374], [4.641, 0.147, 0.153], [9.282, 6.172, 5.417], [8.915, 4.119, 8.083], [5.645, 5.467, 2.557], [0.737, 6.468, 8.855], [8.379, 4.062, 2.826], [3.813, 3.689, 5.934], [10.145, 1.34, 2.658]], "O": [[6.532, 3.803, 1.786], [9.784, 8.166, 9.775], [0.486, 10.285, 9.874], [1.031, 2.525, 1.495], [5.517, 7.429, 5.795], [4.439, 5.327, 4.41], [2.146, 8.223, 7.992], [2.577, 7.347, 5.664], [7.979, 2.21, 3.806], [2.693, 10.112, 0.761], [8.914, 0.345, 9.897], [10.03, 4.955, 3.771], [6.372, 1.515, 0.496], [2.409, 2.744, 4.724], [7.604, 8.948, 0.188], [3.097, 0.058, 9.271], [4.554, 7.193, 2.278], [5.921, 3.36, 5.786], [1.853, 7.366, 10.458], [10.69, 10.027, 7.028], [7.511, 9.436, 7.926], [3.423, 9.049, 3.827], [1.836, 4.743, 9.47], [6.955, 6.661, 1.309], [0.392, 10.038, 4.366], [1.724, 7.575, 2.373], [8.415, 8.014, 5.793], [5.878, 0.345, 9.113], [10.399, 7.615, 4.227], [9.288, 2.733, 1.457], [7.381, 5.471, 4.118], [4.803, 7.206, 8.906], [10.637, 7.054, 7.081], [7.211, 6.831, 9.439], [10.761, 2.107, 4.423], [6.185, 3.392, 9.425], [0.91, 5.196, 1.072], [7.19, 8.501, 3.45], [9.318, 5.336, 1.302], [9.86, 4.398, 6.336], [1.899, 4.5, 6.715], [1.636, 5.533, 3.77], [3.633, 1.99, 0.448], [9.779, 7.982, 1.555], [0.182, 10.69, 1.505], [2.353, 0.648, 3.352], [5.455, 10.333, 2.338], [4.571, 5.402, 7.193], [0.805, 1.813, 7.057], [4.808, 1.772, 3.24], [8.648, 10.63, 2.291], [3.017, 0.112, 5.887], [9.897, 5.428, 9.624], [5.022, 8.977, 0.023], [5.64, 0.273, 5.64], [3.656, 2.489, 7.736], [8.222, 10.575, 5.14], [3.814, 4.351, 1.808], [4.903, 9.28, 7.576], [4.655, 5.1, 10.449], [0.586, 2.343, 9.634], [7.322, 5.268, 7.32], [8.295, 1.893, 7.581], [8.841, 3.114, 9.854]], "Sn": [[1.841, 3.176, 8.213], [2.219, 9.194, 9.789], [7.404, 1.664, 9.506], [5.175, 3.309, 0.394], [6.117, 8.473, 1.741], [3.927, 7.536, 7.125]]}}, "run_times": ["r²SCAN response to a field in our DFT code, 4 runs (98 to 101 atoms): 32 to 36 s each on one H100."]}